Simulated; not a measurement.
{"formula": "CaPt2ZnAl", "space_group": "I-4m2", "property": "optical response and colour of a metal", "method": {"name": "r²SCAN", "program": "dft", "known_error": "In our tests on 21 metals, its reflectance near 633 nm missed the measured one by 4 percentage points in the median, but by 19 to 28 in copper, TiN and AuAl₂, and in an earlier test by 38 in VN."}, "notes": ["The spectrum is that of independent particles, without local fields or spin–orbit coupling. The free electrons' damping isn't calculated, but taken as 0.1 eV. The transitions between bands are smeared by 0.1 eV, and their lifetimes, which would smooth peaks and dips, are left out.", "A reflectance is a flat surface's at normal incidence, and the colour is that of its mirror reflection in daylight. They and ε are means over polarisations. The film is free-standing and has that mean ε, and the sunlight is AM1.5G. The sphere is far smaller than the wavelength, and a value for a range is a mean over photon energy.", "The lowest plasmon is taken as the first energy at which ε₁ rises through zero with an ε₂ under 2, or under 5 if that zero is sharp. The strongest peak of energy loss can lie far higher. Over 8 eV ε₁ often grazes zero, so the plasmon can be many eV wide, and another zero could have counted. Its energy hasn't been tested against measurement."], "structure": {"cell": {"a": 4.024, "c": 11.48}, "sites": [["Ca", "2a", 0, 0, 0], ["Pt", "4e", 0, 0, 0.384], ["Zn", "2c", 0, 0.5, 0.25], ["Al", "2d", 0, 0.5, 0.75]], "relaxed_in": "r²SCAN", "starting_structure": "a calculated one from the Alexandria database"}, "values": {"unscreened_plasma_energy_of_free_electrons_eV": 5.95, "polarisation_of_plasmon_and_onset": "none, as they are those of the mean ε", "lowest_plasmon_eV": 11.82, "interband_onset_eV": null, "reflectance_percent": {"450 nm": 51, "550 nm": 59, "633 nm": 63, "650 nm": 61}, "permittivity_at_633_nm": {"ε1": -7.4, "ε2": 15}, "interband_ε2": {"0.5 eV": 58, "0.75 eV": 33, "1 eV": 27, "1.25 eV": 28, "1.5 eV": 17, "2 eV": 15, "3 eV": 9.4, "5 eV": 4.2}, "plasmonic_quality_−ε1/ε2_at_633_nm": 0.48, "colour_CIELAB": {"L*": 81, "a*": 2, "b*": 8, "C*": 8}, "sunlight_absorbed_by_an_opaque_piece_percent": 34, "daylight_through_a_10_nm_film_percent": 34, "width_of_hyperbolic_range_eV": 0.0, "absorption_of_a_small_sphere_in_water_um2_per_um3": {"400 to 700 nm": 23, "700 to 1350 nm": 5.6}, "mean_interband_ε2_from_800_to_2500_nm": 30}, "ground_state": {"method": "r²SCAN", "program": "dft", "energy_above_hull_meV_per_atom": 35, "magnetic_order": "none"}, "notes_on_the_results": {"notes": ["The free electrons' plasma energy is 5.95 eV (5.9 across c and 6.0 along c). The mean ε₁ first rises through zero at 7.26 eV, but with an ε₂ of 2.5 that is too damped to count as a plasmon. With such a loss a zero counts only if its width is under a fifth of its energy, and this one's width is 1.55 eV. The lowest zero that is sharp, or has little loss, is the plasmon at 11.82 eV. By axis, the lowest plasmons are: none under 8 eV (a zero at 5.48 eV is too damped) across c and 7.13 eV along c.", "The mean ε₂ of the transitions between bands is already over 1 at 0.3 eV, the lowest energy that is looked at, so no onset is given. A clear window, in which it stays under 1 just above the plasmon, is looked for only where the plasmon lies under 5 eV.", "At 633 nm, by axis, ε is −3.5 + 18i across c and −15 + 11i along c. Depending on the polarisation, it reflects 56% across c and 77% along c, a contrast of 21 points.", "The absorption of a small sphere of it in water has no strong, clear peak between 0.5 and 5 eV, but rises to 105 μm² per μm³ by 5 eV. The sphere's plasmon needs ε₁ near −3.5 and a small ε₂.", "From 5.48 eV to 5.80 eV, ε₁ is negative for one polarisation and positive for another, and that is the widest of several such stretches. But to count as hyperbolic it has to be larger in size than ε₂ in both, and no such range is 0.05 eV wide. Within that stretch it comes nearest at 5.64 eV, where ε is 0.18 + 4.6i across c and −1.0 + 3.6i along c."]}, "run_times": {"this_property": ["r²SCAN single point with independent-particle optics (5 atoms, 800 k-points, 400-point k-mesh for the optics, 76 bands, k·p interpolation between the k-points): 59 s on 4 vCPUs (Intel Xeon)."]}}